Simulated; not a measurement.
{"formula": "Pt2AlSi", "space_group": "P2_1/m", "property": "Bader charges", "method": {"name": "r²SCAN, with Bader's analysis of the density", "program": "our DFT code", "known_error": "In our tests on over 100 crystals, our DFT code's and VASP's mean charges of an element differed by 0.01 e in the median, and by about 0.3 e at most, in perchlorates, where our DFT code's match a calculation with all the electrons."}, "notes": ["A Bader charge is not an oxidation state: in a salt it's usually smaller, and in an alloy it also counts how the atoms share the space.", "Our own script averages the atoms' charges, and gives any maximum of the density on a bond between two like atoms of a non-metal or metalloid to those atoms.", "Electrons between the atoms, as in an electride, count as an atom's unless the density has a maximum there.", "The values leave out spin–orbit coupling."], "structure": {"cell": {"a": 3.8, "b": 5.366, "c": 6.335, "beta": 92.87}, "sites": [["Pt", "4f", 0.2229, 0.0008, 0.2247], ["Al", "2e", 0.7392, 0.25, 0.4214], ["Si", "2e", 0.2858, 0.25, 0.8964]], "relaxed_in": "r²SCAN", "starting_structure": "a calculated one from the Alexandria database"}, "values": {"mean_charges_e": {"Pt": -1.62, "Al": 2.02, "Si": 1.23}, "mean_basin_volumes_Å3": {"Pt": 23.8, "Al": 6.6, "Si": 10.3}}, "ground_state": {"method": "r²SCAN", "program": "our DFT code", "energy_above_hull_meV_per_atom": 104, "magnetic_order": "none"}, "run_times": {"this_property": ["Our DFT code, r²SCAN single point with Bader charges (8 atoms, 672 k-points): 11 s on 16 vCPUs (AMD EPYC)."]}}